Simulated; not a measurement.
{"formula": "MgGe2O5", "space_group": "P-1", "property": "point defect", "of": {"defect": "Al on Mg's site"}, "method": {"name": "HSE06 supercell at one k-point, with the atoms held where r²SCAN left them after a search in PBEsol, and corrected for its size", "program": "VASP 6.6.1, with our DFT code for the band gap and the permittivities, and pydefect 0.10.1 for the correction"}, "notes": ["Charges from +1 to −1 were calculated, in a supercell of 80 atoms whose images lie 9.6 Å apart. There, at one mean-value k-point, away from Γ, VASP relaxed eleven defect structures with PBEsol, and then, with r²SCAN, the best at each charge that the defect held. A relaxation stops, often at its first step in the second functional, once it is predicted to gain under 4 meV more in the first or 8 meV in the second, and that gain is counted. One that runs out of steps may have up to 50 meV left. The size correction (after Kumagai and Oba) uses a static permittivity of 10.5 to 12.9 by axis.", "Only the nearest neighbours are listed, so longer bonds may be left out.", "The remaining notes are on the crystal's structure and ground state.", "The gap in r²SCAN is typically 20 to 30% too narrow, by our tests."], "caution": "Some of these results are doubtful; see the notes after them.", "structure": {"cell": {"a": 5.081, "b": 5.491, "c": 6.727, "alpha": 105.87, "beta": 97.64, "gamma": 111.55}, "sites": [["Mg", "2i", 0.3628, 0.7321, 0.2604], ["Ge", "1a", 0, 0, 0], ["Ge", "1b", 0, 0, 0.5], ["Ge", "2i", 0.3083, 0.678, 0.7593], ["O", "2i", 0.0087, 0.356, 0.1507], ["O", "2i", 0.1215, 0.9542, 0.2504], ["O", "2i", 0.2847, 0.8559, 0.5776], ["O", "2i", 0.3122, 0.359, 0.6218], ["O", "2i", 0.408, 0.1965, 0.0045]], "relaxed_in": "r²SCAN", "starting_structure": "a guess, made by putting other elements into another crystal's structure, and relaxing or resizing it with learned potentials"}, "values": {"host_band_gap_eV": 4.66, "stable_charges": [1, 0], "transition_levels": [{"charges": "+1/0", "above_valence_band_eV": 4.63, "below_conduction_band_eV": 0.03, "kind": "shallow donor"}]}, "ground_state": {"method": "r²SCAN", "program": "our DFT code", "energy_above_hull_meV_per_atom": 33, "magnetic_order": "none"}, "notes_on_the_results": {"notes": ["VASP then ran HSE06 on three of the defect's structures and on the perfect cell, with the atoms held. Those are the states that were stable in r²SCAN or might become so, and the hybrid hasn't tested any other charge. The valence-band top is the perfect cell's highest level, moved by r²SCAN's step from its k-point to the true top, and the gap of 4.7 eV is HSE06's by our DFT code.", "As the Fermi level rises through the gap, the defect's charge goes from +1 to 0. (+1/0) is shallow: no deeper state of its electron was found, and a hydrogen-like model with a calculated band mass of 0.34 free-electron masses binds it by roughly 0.033 eV. No negative state was found to be stable in the gap (though the crossing (+1/−1) lies only 0.18 eV inside the conduction band).", "Counting from the valence-band top, the study from r²SCAN's energies, in the same gap, has (+1/0) shallow, about 0.033 eV from the conduction-band bottom by a hydrogen-like model.", "At a charge of +1, it has 6 O at 1.88 to 2.22 Å, where Mg had 6 O at 2.02 to 2.30 Å.", "In HSE06 some of the charge is in a band at a charge of 0, so that state is left out.", "At a charge of −1 the extra electrons spread widely from each of the search's usual starting structures that settled in PBEsol, whose conduction band lies too low. So four distorted starting structures were relaxed again at a k-point where that band lies 0.69 eV higher. The lowest structure that kept those electrons localised was relaxed in r²SCAN at the usual k-point, and kept them there too.", "These further numbers aren't settled. A state at a charge of 0 isn't counted, since some of the charge is in a band. If it is counted, then by HSE06's own states, at +1, 0 and −1, (+1/0) lies 0.23 eV inside the conduction band. The energy of so spread an electron depends on the cell. At its one k-point, the perfect crystal's lowest empty level lies 0.64 eV above the conduction-band bottom, and the electron gains up to 0.16 eV by exchange with itself.", "A shallow level's depth isn't the hybrid's own, since the model takes its mass and permittivity from the study in r²SCAN. HSE06 often makes so wide a gap too narrow, by a few tenths of an eV or, in the widest, by over 2 eV, so levels may lie further from one edge or both than is given, and one just inside the true gap may be missed.", "The remaining notes are on the crystal's structure and ground state.", "Learned potentials relaxed some other structures of this formula and put them higher, and DFT didn't calculate them, so one may still be lower."], "on_the_method": {"known_error": "Twenty donors' levels were 0.13 eV from measured ones on average, but the eight deeper than 0.1 eV were 0.3 off and the worst 1.2."}}, "run_times": {"this_property": ["Our DFT code, r²SCAN single point (16 atoms, 60 k-points): 7 s on 4 vCPUs (AMD EPYC).", "Our DFT code, HSE06 single point with band energies (16 atoms, 48 k-points, bands at 1 k-point): 63 s on 16 vCPUs (AMD EPYC).", "Our DFT code, r²SCAN single point with band energies (16 atoms, 120 k-points, bands at 4 k-points): 7 s on 16 vCPUs (AMD EPYC).", "Our DFT code, r²SCAN DFPT Γ-point phonons, permittivity and Born charges with their ground state (16 atoms, 60 k-points, further k-points of its own for the field's response): 37 s on 16 vCPUs (AMD EPYC).", "pydefect, finite-size charge corrections, 20 runs: 2 to 3 s each on 4 vCPUs (AMD EPYC), summing to 54 s.", "Its runs, timed or not, include those on the perfect crystal, and the semilocal search for the defect's structures."]}}